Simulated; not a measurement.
{"formula": "BaLa3Cr3TiO12", "space_group": "P2/c", "property": "orbital make-up of the electronic states", "method": {"name": "r²SCAN+U (U = 1 eV on Cr and 1.4 eV on Ti), with Löwdin's projections of the states", "program": "our DFT code", "known_error": "In our tests on eleven compounds of Cr to Ni, VASP's U, which acts on other orbitals than our DFT code's, gave the d states 1 to 9 points more of the valence edge, in one made the lowest empty state another band's, and moved the d states' centre up by up to 0.4 eV and the anion's p down by up to 0.6 in the five where those were compared, while another choice of orbitals often changes a share by 10 to 60% of itself."}, "notes": ["Our DFT code projects the states on free atoms' orbitals, made orthogonal by Löwdin's method, and our own script averages over energy, so counts and shares are approximate.", "A shell's centre is the mean energy of the middle 80% of its filled states, over all its element's atoms, and its marks are the means around their 10% and 90% points. Its count includes its share of the bonds, so a formally empty shell has one too.", "What a shell has below the lowest energy that is counted, as in the 2s bands of N, O and F, is left out, so its count can be short.", "Energies are from the valence-band top, and states are counted down to −12 eV, or −17 for Ba 5p. A shell may have gaps between its marks, so its centre is a mean and needn't be a level. Weight in a distant band can pull a mark far out, and the centre too.", "The U lowers the filled states of the shell that it acts on and raises the empty ones, so these figures depend on its size.", "The shares of the highest filled and the lowest empty state are means over any states that are degenerate with them. Those within 0.3 eV can differ, since a flatter band nearby can outweigh that state.", "The rest of the states lies in shells that aren't named, such as most elements' outer s, or in no orbital, as between the atoms. Most metals' empty p shells aren't projected on, so their neighbours' counts and shares take in part of that weight.", "The empty d shell of Ba is projected on for the shares, and not for the counts.", "The d shells of Ba and La are wide enough to take in part of the neighbours' states, so their weight in the filled states can be too high.", "The f shell of La is empty in the free atom, so its count is mixed in from other states, and its weight in the filled states depends much on the projection.", "r²SCAN puts the empty f levels of La too low, so their share of the lowest empty states can be too high.", "These states are calculated without spin–orbit coupling, which would split Ba 5p.", "The remaining notes are on the crystal's structure and ground state.", "In our tests on oxides, the gap in r²SCAN with a U missed measured ones by 0.5 eV on average, and was about as often too wide as too narrow.", "r²SCAN+U can choose the wrong magnetic order, or give one to a crystal that really has none."], "values": {"filled_shells": {"Ba 5p": {"electrons_per_atom": 5.8, "centre_eV": -11.08, "lower_mark_eV": -11.3, "upper_mark_eV": -8.6}, "La 5d": {"electrons_per_atom": 1.1, "centre_eV": -3.55, "lower_mark_eV": -5.1, "upper_mark_eV": -1.3}, "La 4f": {"electrons_per_atom": 0.2, "centre_eV": -2.57, "lower_mark_eV": -4.6, "upper_mark_eV": -0.9}, "Cr 3d": {"electrons_per_atom": 4.1, "centre_eV": -2.31, "lower_mark_eV": -4.8, "upper_mark_eV": -0.2}, "Ti 3d": {"electrons_per_atom": 1.9, "centre_eV": -4.22, "lower_mark_eV": -5.4, "upper_mark_eV": -2.2}, "O 2p": {"electrons_per_atom": 5.0, "centre_eV": -3.16, "lower_mark_eV": -5.0, "upper_mark_eV": -1.3}}, "shares_within_0.3_eV_of_the_valence_band_top_percent": {"Cr 3d": 58, "O 2p": 35, "La 5d": 3, "La 4f": 1, "the rest": 2}, "shares_within_0.3_eV_of_the_conduction_band_bottom_percent": {"Ti 3d": 77, "O 2p": 12, "Cr 3d": 4, "La 4f": 3, "La 5d": 2, "Ba 5d": 1, "the rest": 1}, "shares_of_the_highest_filled_state_percent": {"Cr 3d": 58, "O 2p": 36, "La 5d": 2, "La 4f": 1, "the rest": 2}, "shares_of_the_lowest_empty_state_percent": {"Ti 3d": 81, "O 2p": 10, "Cr 3d": 3, "La 5d": 2, "La 4f": 1, "the rest": 1}}, "structure": {"cell": {"a": 5.531, "b": 11.028, "c": 7.863, "beta": 90.38}, "sites": [["Ba", "2e", 0, 0.0007, 0.25], ["La", "2e", 0, 0.4986, 0.25], ["La", "2f", 0.5, 0.2514, 0.25], ["La", "2f", 0.5, 0.7445, 0.25], ["Cr", "2b", 0.5, 0.5, 0], ["Cr", "4g", 0.0045, 0.253, 0.4996], ["Ti", "2d", 0.5, 0, 0], ["O", "2e", 0, 0.2492, 0.25], ["O", "2e", 0, 0.7285, 0.25], ["O", "2f", 0.5, 0.0136, 0.25], ["O", "2f", 0.5, 0.5167, 0.25], ["O", "4g", 0.208, 0.3968, 0.0128], ["O", "4g", 0.2397, 0.116, 0.5108], ["O", "4g", 0.2847, 0.1437, 0.9889], ["O", "4g", 0.2957, 0.3553, 0.4856]], "relaxed_in": "r²SCAN+U (U = 1 eV on Cr and 1.4 eV on Ti)", "starting_structure": "a calculated one from the Materials Project"}, "ground_state": {"method": "r²SCAN+U", "program": "our DFT code", "energy_above_hull_meV_per_atom": 14, "magnetic_order": "antiferromagnetic"}, "notes_on_the_results": {"notes": ["The highest energy at which Ba 5p holds most of the states is −10.83 eV, and the next band begins 4.80 eV above that."]}, "run_times": {"this_property": ["Our DFT code, r²SCAN+U single point with density of states, 2 runs (80 atoms, 60 k-points, 210-point k-mesh for the density of states, spin-polarised): 6.8 to 11 min each on 32 vCPUs.", "Of these, the runs added for the analysis of the shells (methods run: r²SCAN+U) used 3.6 vCPU-hours.", "Of these, the runs added for the analysis of the band edges (methods run: r²SCAN+U) used 5.6 vCPU-hours.", "A calculation may also rest on runs that weren't added for it."]}}